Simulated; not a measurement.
{"material": "amorphous SiO₂/largely crystalline HfO₂ with an oxide layer of Pm, at 10.9×10¹⁴ cations/cm²", "family": "thinner and thicker dipole layers between amorphous silica and largely crystalline hafnia", "design": {"dopant": "Pm", "codopant": null, "share": 50, "cations": 12}, "added_cations_1e14_per_cm2": {"Pm": 10.88}, "method": "Learned potentials made this structure. NEP89 quenched the two films, and PET-MAD relaxed them, and then, with every mass set to 25 u, melted the middle of the stack at 5000 K, held it at 3200 K for 4.5 ps, cooled it to 1400 K in 9 ps and then to 100 K, and relaxed it. r²SCAN in our DFT code at 500 eV (PAW, Γ point, dipole correction) then relaxed it for up to 12 steps, towards 0.12 eV/Å. Atoms tagged 0 stayed where the potentials put them, and those tagged 2 moved as one body. The undoped stacks' and crystalline oxides' values were calculated beforehand in our DFT code, with the same PAW files. A threshold shift is the vacuum step of a blank, which is the same stack with a layer of HfO₂, less this stack's. The learned potential is poor for open 4f shells, so it melted La in place of Pm, and only the DFT relaxation tells the two apart. There Pm is trivalent, with its 4f electrons held in the core, so their levels are left out of the gap. The blank's layer has as many cations as this one. What HSE06 adds to the blank is taken from a blank with eight. No cell was tested for whether bonds still join the silica to the hafnia.", "check_against_measurements": "At this dose the method failed its check. With La, Al and Y, mean shifts from the blank were 0.37 V off, where predicting no shift gives 0.29, though the three came out in the measured order. From the stack with no layer, which wasn't the check's zero, they were 0.20 V off. The measured values were interpolated or scaled from other doses, and the other elements and quantities are unchecked at this one. No measured shift was compared for Pm.", "limits": "There is no silicon channel, gate metal or fixed charge, and the layer was put at the interface by hand. The potentials have no explicit long-range electrostatics. PET-MAD's energies favour large dipoles more than r²SCAN's do, so it probably exaggerates differences between layers. The slab's free faces can set its gap. The melt's height is fixed by an assumed volume for each oxide, which the added thickness mostly repeats.", "note": "This is one small glass. Its step scatters from glass to glass by 0.6 to 1.2 V, depending on the layer, so only the mean of many is a prediction. A state's shares are as our DFT code divides it among the atoms, and another division would give other shares.", "caution": "Some of these results are doubtful; see the notes after them.", "zero_of_the_shifts": "The blank only adds HfO₂ to HfO₂, which should shift nothing, yet its vacuum step lies 0.41 ± 0.05 V from that of the stack with no layer, for an unknown cause. So the zero of these shifts is unsure by about that much, and those from the blank were mostly more negative than the measured ones.", "threshold_shift_of_all_cells_V": {"mean": -0.833, "standard_error": 0.078, "cells": 128, "mean_from_the_stack_with_no_layer": -0.423}, "r2SCAN": {"vacuum_step_hafnia_less_silica_eV": -0.091, "slab_gap_eV": 3.726, "highest_filled_state_shares": {"O": 0.95, "Si": 0.0, "Hf": 0.05, "Pm": 0.0}, "lowest_empty_state_shares": {"O": 0.62, "Si": 0.1, "Hf": 0.05, "Pm": 0.24}, "threshold_shift_V": -1.636, "largest_force_left_eV_per_angstrom": 0.117, "dopants": {"Pm": {"effective_coordination_number": 5.31, "oxygen_bond_angstrom": 2.391, "share_of_its_oxygens_on_Si": 0.32, "share_of_its_oxygens_on_Hf": 0.57}}, "Si_O_Si_bridges": 42, "oxygens_on_one_Si": 12, "O_O_bonds": 0}, "structure_from_the_learned_potentials": {"cell_angstrom": [10.5, 10.5, 31.0], "elements": "O O O Si O Si Si Si Si O O O Si O O Si O O Si O Si O O Si O Si O Si O Si O O O O O Si O O Si O Si O O O O O O Si O O O O O O O Si O Si Si Si Si O Si O O O O O Si O O O O Hf O Hf Hf O O O O O O O O O Hf Hf O O O Hf O Hf O O O O Hf O Hf O O O Hf O Hf Hf O O O O Hf Hf Hf O Hf Hf O Hf O O O Hf Hf Hf O O O Hf O Hf O O O O O O O O Hf O O O O Pm Pm O O O Pm O Pm O Pm O O Pm O O Pm O O O Pm Pm O O Pm O Pm O O Pm", "tags": "101001111001011111000011000010001111110101010010000100011110101101010100221221221222211121211122222122112111212212211112111122121221112121111222111111111111111111111111111111", "positions_angstrom": [[0.646, 4.16, 10.428], [8.64, 5.703, 7.65], [1.498, 9.76, 9.47], [5.654, 4.928, 6.84], [6.681, 10.021, 8.949], [5.956, 0.934, 9.259], [2.716, 5.014, 13.445], [5.951, 5.125, 12.623], [1.654, 4.863, 9.344], [6.353, 4.644, 8.286], [8.553, 8.902, 7.531], [1.88, 6.23, 12.651], [1.719, 0.686, 8.63], [5.67, 3.559, 16.391], [5.122, 7.116, 9.271], [0.395, 6.862, 12.28], [4.602, 0.355, 10.066], [8.981, 2.997, 11.752], [2.967, 1.622, 6.061], [2.766, 3.223, 5.75], [8.082, 9.222, 9.029], [2.188, 3.916, 8.119], [7.638, 7.804, 9.762], [9.641, 4.342, 11.072], [8.873, 7.211, 5.502], [7.969, 4.474, 8.496], [9.904, 9.843, 5.49], [2.728, 4.519, 6.704], [9.811, 5.622, 12.092], [0.227, 0.651, 6.031], [0.451, 7.987, 6.872], [4.494, 1.259, 5.568], [6.399, 3.637, 12.165], [9.32, 9.769, 9.899], [7.365, 1.217, 12.852], [3.499, 7.166, 9.417], [1.731, 1.722, 9.858], [5.759, 8.733, 11.332], [8.563, 2.838, 6.108], [0.404, 10.372, 11.842], [8.208, 5.837, 6.079], [6.83, 1.87, 10.284], [2.876, 1.287, 7.656], [1.315, 8.192, 16.52], [8.455, 3.114, 7.722], [5.592, 3.574, 5.974], [2.15, 3.526, 13.18], [9.53, 8.482, 6.318], [0.432, 0.506, 7.647], [6.58, 5.996, 6.031], [1.726, 0.815, 5.369], [2.932, 5.712, 9.968], [4.114, 5.325, 6.965], [0.811, 6.047, 8.658], [7.326, 1.817, 5.693], [6.23, 7.42, 10.435], [3.791, 10.105, 12.436], [0.297, 9.432, 10.536], [4.358, 9.522, 11.043], [1.43, 6.865, 7.406], [4.925, 2.115, 16.214], [1.761, 5.754, 6.255], [7.389, 2.401, 11.769], [8.488, 4.661, 9.987], [8.563, 4.352, 5.423], [6.737, 5.606, 13.95], [5.712, 1.647, 7.807], [3.346, 8.352, 10.536], [5.797, 2.002, 6.236], [6.29, 6.149, 11.414], [2.737, 7.598, 8.036], [9.898, 2.016, 5.727], [8.212, 3.148, 23.817], [9.686, 10.147, 25.202], [1.475, 0.344, 14.212], [9.688, 3.147, 25.202], [1.849, 8.397, 24.099], [8.507, 1.489, 17.921], [0.482, 4.895, 25.57], [2.962, 6.647, 23.814], [1.846, 8.536, 21.959], [5.683, 6.649, 23.62], [8.541, 1.398, 25.63], [3.29, 4.897, 25.628], [8.21, 6.65, 23.818], [6.321, 10.341, 19.6], [6.329, 3.021, 21.465], [7.666, 7.204, 18.311], [0.481, 8.398, 25.573], [4.345, 8.051, 20.868], [5.682, 10.147, 23.621], [7.83, 9.969, 20.984], [6.882, 4.925, 22.001], [2.773, 6.73, 21.438], [0.435, 3.146, 23.614], [5.73, 1.396, 25.577], [2.964, 3.147, 23.814], [8.541, 8.399, 25.631], [4.436, 3.146, 25.204], [6.817, 1.148, 21.98], [7.099, 1.398, 24.106], [3.288, 1.398, 25.627], [2.392, 3.393, 19.435], [8.5, 9.168, 19.082], [7.101, 4.898, 24.104], [5.951, 6.583, 19.193], [6.161, 6.648, 21.253], [0.516, 10.319, 21.328], [0.433, 10.146, 23.615], [7.384, 3.204, 19.81], [0.433, 6.648, 23.615], [8.542, 4.9, 25.63], [10.124, 7.496, 20.219], [7.097, 8.398, 24.107], [1.851, 4.895, 24.099], [10.152, 3.777, 20.856], [2.372, 1.375, 18.69], [7.345, 10.389, 17.778], [5.984, 0.854, 16.484], [4.433, 10.146, 25.205], [2.018, 4.92, 22.032], [6.373, 8.54, 17.399], [4.403, 5.518, 20.973], [9.292, 2.577, 19.527], [1.85, 1.397, 24.098], [9.686, 6.648, 25.202], [9.259, 0.881, 21.017], [5.73, 4.896, 25.574], [1.266, 0.538, 17.234], [4.434, 6.646, 25.204], [5.685, 3.146, 23.62], [0.085, 9.336, 17.578], [7.439, 6.011, 16.728], [1.94, 1.269, 21.987], [3.288, 8.397, 25.626], [6.825, 8.483, 21.944], [0.481, 1.398, 25.57], [9.994, 5.321, 15.656], [3.643, 6.091, 17.656], [9.549, 8.86, 21.571], [1.415, 3.195, 21.244], [2.961, 10.147, 23.815], [8.21, 10.148, 23.818], [5.729, 8.397, 25.58], [3.366, 10.382, 19.414], [4.291, 8.286, 18.527], [8.521, 3.551, 16.323], [7.662, 9.076, 14.07], [8.255, 6.685, 20.242], [4.386, 8.242, 14.982], [5.703, 10.113, 14.162], [0.43, 7.838, 10.974], [1.015, 5.708, 17.324], [9.853, 2.102, 15.017], [4.99, 5.989, 15.678], [0.001, 7.778, 13.554], [2.702, 5.378, 15.028], [9.399, 0.158, 13.854], [1.437, 6.57, 19.954], [8.968, 9.61, 16.457], [2.216, 1.446, 11.961], [0.73, 1.49, 19.824], [0.642, 9.243, 19.551], [4.206, 1.712, 14.818], [4.519, 4.292, 18.958], [2.225, 8.621, 14.408], [9.854, 7.243, 18.143], [4.657, 2.452, 20.683], [4.446, 0.037, 21.51], [10.023, 3.778, 18.014], [8.565, 6.985, 14.816], [3.669, 2.229, 17.312], [4.339, 5.168, 13.027], [1.621, 2.204, 15.382]]}, "structure_after_r2SCAN": {"cell_angstrom": [10.5, 10.5, 31.0], "elements": "O O O Si O Si Si Si Si O O O Si O O Si O O Si O Si O O Si O Si O Si O Si O O O O O Si O O Si O Si O O O O O O Si O O O O O O O Si O Si Si Si Si O Si O O O O O Si O O O O Hf O Hf Hf O O O O O O O O O Hf Hf O O O Hf O Hf O O O O Hf O Hf O O O Hf O Hf Hf O O O O Hf Hf Hf O Hf Hf O Hf O O O Hf Hf Hf O O O Hf O Hf O O O O O O O O Hf O O O O Pm Pm O O O Pm O Pm O Pm O O Pm O O Pm O O O Pm Pm O O Pm O Pm O O Pm", "tags": "101001111001011111000011000010001111110101010010000100011110101101010100221221221222211121211122222122112111212212211112111122121221112121111222111111111111111111111111111111", "positions_angstrom": [[0.634, 4.186, 10.417], [8.64, 5.703, 7.65], [1.511, 9.722, 9.383], [5.654, 4.928, 6.84], [6.681, 10.021, 8.949], [5.959, 0.931, 9.247], [2.712, 5.002, 13.302], [5.921, 5.108, 12.432], [1.66, 4.866, 9.344], [6.353, 4.644, 8.286], [8.553, 8.902, 7.531], [1.926, 6.233, 12.512], [1.719, 0.686, 8.63], [5.74, 3.876, 15.906], [5.106, 7.201, 9.151], [0.466, 6.901, 12.18], [4.611, 0.358, 10.049], [8.948, 3.042, 11.721], [2.967, 1.622, 6.061], [2.766, 3.223, 5.75], [8.082, 9.222, 9.029], [2.188, 3.916, 8.119], [7.651, 7.788, 9.722], [9.639, 4.378, 11.064], [8.873, 7.211, 5.502], [7.969, 4.474, 8.496], [9.904, 9.843, 5.49], [2.728, 4.519, 6.704], [9.809, 5.698, 12.055], [0.227, 0.651, 6.031], [0.451, 7.987, 6.872], [4.494, 1.259, 5.568], [6.312, 3.601, 12.036], [9.323, 9.776, 9.899], [7.368, 1.234, 12.786], [3.498, 7.179, 9.402], [1.735, 1.685, 9.88], [5.767, 8.711, 11.272], [8.563, 2.838, 6.108], [0.531, 10.326, 11.803], [8.208, 5.837, 6.079], [6.867, 1.876, 10.218], [2.876, 1.287, 7.656], [1.527, 8.51, 16.142], [8.455, 3.114, 7.722], [5.592, 3.574, 5.974], [2.12, 3.547, 12.962], [9.53, 8.482, 6.318], [0.432, 0.506, 7.647], [6.58, 5.996, 6.031], [1.726, 0.815, 5.369], [2.962, 5.708, 9.934], [4.114, 5.325, 6.965], [0.811, 6.047, 8.658], [7.326, 1.817, 5.693], [6.212, 7.427, 10.325], [3.833, 10.133, 12.407], [0.333, 9.429, 10.478], [4.375, 9.519, 11.015], [1.43, 6.865, 7.406], [4.974, 2.437, 15.68], [1.761, 5.754, 6.255], [7.378, 2.41, 11.707], [8.494, 4.696, 9.972], [8.563, 4.352, 5.423], [6.78, 5.666, 13.664], [5.712, 1.647, 7.807], [3.344, 8.349, 10.543], [5.797, 2.002, 6.236], [6.198, 6.078, 11.18], [2.737, 7.598, 8.036], [9.898, 2.016, 5.727], [8.454, 3.539, 23.224], [9.928, 10.538, 24.609], [1.456, 0.609, 14.031], [9.93, 3.538, 24.609], [2.09, 8.788, 23.506], [8.549, 1.999, 17.406], [0.724, 5.286, 24.976], [3.204, 7.038, 23.221], [2.044, 8.889, 21.37], [5.925, 7.04, 23.027], [8.783, 1.79, 25.037], [3.531, 5.288, 25.035], [8.452, 7.042, 23.225], [6.545, 10.747, 19.133], [6.54, 3.402, 20.864], [7.813, 7.637, 17.745], [0.723, 8.789, 24.979], [4.561, 8.416, 20.287], [5.924, 10.539, 23.028], [8.107, 10.358, 20.47], [7.085, 5.314, 21.417], [2.988, 7.097, 20.844], [0.677, 3.538, 23.021], [5.972, 1.788, 24.984], [3.206, 3.539, 23.22], [8.783, 8.791, 25.038], [4.678, 3.537, 24.611], [7.056, 1.546, 21.399], [7.341, 1.79, 23.513], [3.53, 1.789, 25.034], [2.626, 3.756, 18.976], [8.726, 9.618, 18.512], [7.342, 5.289, 23.511], [6.12, 6.998, 18.608], [6.376, 7.038, 20.678], [0.783, 10.66, 20.808], [0.674, 10.537, 23.022], [7.687, 3.629, 19.297], [0.675, 7.039, 23.022], [8.784, 5.291, 25.036], [10.321, 7.821, 19.72], [7.339, 8.79, 23.514], [2.093, 5.287, 23.506], [10.376, 4.238, 20.213], [2.648, 1.712, 18.267], [7.485, 10.842, 17.32], [6.035, 1.177, 16.028], [4.674, 10.538, 24.612], [2.236, 5.308, 21.454], [6.514, 9.016, 16.869], [4.618, 5.86, 20.382], [9.576, 2.913, 18.988], [2.092, 1.789, 23.505], [9.928, 7.039, 24.608], [9.516, 1.274, 20.503], [5.972, 5.288, 24.981], [1.432, 0.892, 16.87], [4.675, 7.037, 24.611], [5.927, 3.538, 23.027], [0.256, 9.687, 17.127], [7.499, 6.396, 16.218], [2.205, 1.642, 21.405], [3.53, 8.788, 25.033], [7.008, 8.903, 21.362], [0.723, 1.789, 24.976], [10.059, 5.624, 15.26], [3.779, 6.405, 17.211], [9.765, 9.22, 21.044], [1.592, 3.579, 20.738], [3.202, 10.539, 23.222], [8.452, 10.54, 23.225], [5.971, 8.788, 24.986], [3.631, 10.644, 18.834], [4.47, 8.556, 17.955], [8.656, 3.909, 15.922], [7.737, 9.164, 13.871], [8.392, 7.134, 19.696], [4.376, 8.389, 14.751], [5.781, 10.171, 14.121], [0.455, 7.819, 10.84], [1.152, 6.049, 16.847], [9.798, 2.427, 14.646], [5.001, 6.162, 15.282], [0.133, 7.885, 13.41], [2.683, 5.26, 14.902], [9.418, 0.347, 13.709], [1.638, 6.916, 19.364], [9.19, 10.166, 15.976], [2.326, 1.456, 11.994], [0.955, 1.853, 19.322], [0.828, 9.567, 19.052], [4.289, 1.933, 14.311], [4.624, 4.621, 18.457], [2.231, 8.947, 14.076], [10.0, 7.586, 17.646], [4.925, 2.732, 20.002], [4.841, 0.333, 20.842], [10.457, 3.934, 17.365], [8.553, 7.048, 14.257], [3.729, 2.607, 16.781], [4.341, 5.213, 12.932], [1.46, 2.539, 15.196]]}, "notes_on_the_results": {"known_limit": "Where our DFT code holds a lanthanide's 4f shell in the core, it uses pslibrary's PAW files with an added f projector. That projector was set by agreement with VASP, so a repeat in VASP isn't wholly independent. "}, "run_times": ["melt and quench of 2 cells with the learned potential PET-MAD, 64 runs (174 atoms): 4,081 to 6,000 s each on 4 vCPUs (AMD EPYC).", "r²SCAN relaxation in our DFT code, 128 runs (174 atoms): 169 to 997 s each on 16 vCPUs (AMD EPYC, Intel Xeon).", "HSE06 single point in our DFT code, 4 runs (174 atoms): 548 to 1,548 s each on 16 vCPUs (AMD EPYC, Intel Xeon)."]}